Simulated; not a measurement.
{"formula": "La12Ni6Te", "space_group": "Im-3", "property": "electric field gradients and quadrupole couplings", "method": {"name": "r²SCAN", "program": "our DFT code", "known_error": "In our tests on 74 crystals, 83 quadrupole couplings of various elements lay typically 10% from the measured ones, and within 25% four times in five, though small ones can be far off."}, "notes": ["The gradients are for atoms at rest. Vzz is the tensor's principal value of largest size. A coupling is the size of eQVzz/h, for the isotope's tabulated quadrupole moment Q (Stone, IAEA, INDC(NDS)-0833, 2021).", "Spin–orbit coupling is left out, which can move the gradients at and beside Te. In our tests it moved some heavy elements' by next to nothing, and Bi's in Bi₂Se₃ by over half.", "The gradient at Ni is less sure than the known error says. In our repeats of gradients over 0.3 × 10²¹ V/m² that passed our other checks, our DFT code's and VASP's sizes differed by over a quarter at 17 of 48 sites of Ni and 12 of 44 of Ir, against 4% of all others."], "caution": "Some of these results are doubtful; see the notes after them.", "values": {"sites": {"La": {"Vzz_1e21_V_per_m2": -7.23, "asymmetry": 0.36, "Vzz_axis": "along ⟨110⟩", "isotope": "139La", "quadrupole_coupling_size_MHz": 36.0, "highest_NQR_line_MHz": 7.61}, "Ni": {"Vzz_1e21_V_per_m2": 7.31, "asymmetry": 0.46, "isotope": "61Ni", "quadrupole_coupling_size_MHz": 28.6, "highest_NQR_line_MHz": 14.8}, "Te": {"Vzz_1e21_V_per_m2": 0.0}}}, "structure": {"cell": {"a": 10.282}, "sites": [["La", "24g", 0, 0.1839, 0.3154], ["Ni", "12e", 0.1241, 0, 0.5], ["Te", "2a", 0, 0, 0]], "relaxed_in": "r²SCAN", "starting_structure": "a calculated one from the Alexandria database"}, "ground_state": {"method": "r²SCAN", "program": "our DFT code", "energy_above_hull_meV_per_atom": 25, "magnetic_order": "none", "kind_of_order_is_decided_in_this_method": false}, "notes_on_the_results": {"notes": ["At Ni, a coarser mesh of k-points may change the gradient by up to a quarter, or by 0.04 × 10²¹ V/m² where it is small.", "The remaining notes are on the crystal's structure and ground state.", "The magnetic order is undecided, since the lowest states are too close to rank with confidence."]}, "run_times": {"this_property": ["Our DFT code, r²SCAN single point with electric field gradients, 2 runs (19 atoms): 14 s (6×6×6 k-mesh) and 17 s (7×7×7 k-mesh) on 16 vCPUs (AMD EPYC)."]}}